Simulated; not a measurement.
{"formula": "La2CoCrO6", "space_group": "R-3", "property": "lattice thermal conductivity", "of": {"temperature_K": 600}, "method": {"name": "the phonons' Boltzmann equation with three-phonon, four-phonon and isotope scattering but none by spins, and wave-like tunnelling between branches, on forces from r²SCAN+U", "program": "The DFT code, phono3py 4.13 and FourPhonon 1.3, with our own scripts for the force constants", "known_error": "In our test of r²SCAN near 300 K on 7 crystals with such strongly damped phonons, it was typically a factor of 1.4 from the measured value, and mostly too low. None of those was a metal or a magnet, or held hydrogen."}, "notes": ["The crystal is taken as perfectly ordered, and any mixing of its elements on one kind of site, as in a solid solution, would usually lower the conductivity, and greatly if their masses differ widely.", "The conductivity is a mean over directions, for the perfect lattice as it is at 0 K, whether or not that survives to this temperature.", "The force constants were fitted to the forces in 142 randomly displaced supercells, with Born charges found by perturbation theory with PBEsol+U, on the crystal as relaxed in that, with a U of 3.32 eV on Co and 2.8 eV on Cr.", "The forces are those of the ferromagnetic state that was calculated, at 0 K. Heat that the spins carry is left out, and so is their scattering of phonons. That scattering would lower the lattice's part, above all where the spins are disordered. In our test at 300 K, MnF₂, MnO and MnTe, and NiO and Fe₂O₃ with a U, came out at 0.7 to 1.4 times their measured conductivities, but Cr₂O₃ at 3.4 times.", "The strongest bonds set the cubic forces' share, which says little of a loosely held atom.", "The carriers' medians are weighted by the heat that each mode carries, and that of the free path needn't be the product of the other two. These medians follow whichever modes still carry the heat, so more scattering can raise them.", "Branches are counted from the lowest at each wavevector.", "The phonons' mesh has 1,215 wavevectors, and a listed mode's share of the heat is that of all its equivalent wavevectors together. The modes nearest Γ also stand for the longer waves that the mesh misses, so their shares, and those of the lowest frequencies, depend on the mesh. The four-phonon rates are sampled at random, so the lifetime and share of a mode that is scattered mostly that way can be far off.", "Tunnelling between branches is in the conductivity, and is left out of the shares of the heat and of the medians.", "The heat capacity and the diffusivity too are the vibrations' alone.", "Wavevectors q are in the reciprocal axes of the conventional cell.", "The remaining notes are on the crystal's structure and ground state.", "In our tests on oxides, the gap in r²SCAN with a U missed measured ones by 0.5 eV on average, and was about as often too wide as too narrow.", "r²SCAN+U can choose the wrong magnetic order, or give one to a crystal that really has none."], "caution": "Some of these results are doubtful; see the notes after them.", "structure": {"cell": {"a": 5.486, "c": 13.17}, "sites": [["La", "6c", 0, 0, 0.2494], ["Co", "3a", 0, 0, 0], ["Cr", "3b", 0, 0, 0.5], ["O", "18f", 0.0043, 0.444, 0.7493]], "relaxed_in": "r²SCAN+U (U = 2.3 eV on Co and 1 eV on Cr)", "starting_structure": "a calculated one from the Alexandria database"}, "values": {"conductivity_W_per_m_K": 2.1, "conductivity_by_axis_W_per_m_K": {"a": 2.0, "b": 2.0, "c": 2.3}, "isotopically_pure_conductivity_W_per_m_K": 2.1, "conductivity_in_100_nm_grains_W_per_m_K": 2.0, "conductivity_by_axis_within_one_100_nm_grain_W_per_m_K": {"a": 1.9, "b": 1.9, "c": 2.2}, "frequency_below_which_heat_is_carried_in_100_nm_grains_cm-1": {"50%": 102, "90%": 382}, "percent_of_heat_by_the_lowest_three_branches_in_100_nm_grains": 52, "lattice_thermal_diffusivity_mm2_per_s": 0.62, "isochoric_heat_capacity_MJ_per_m3_K": 3.39, "heat_carriers": {"median_free_path_nm": 2.3, "median_speed_km_per_s": 2.8, "median_lifetime_ps": 1.1, "percent_of_heat_capacity_that_carries_half_the_heat": 2.2}, "frequency_below_which_heat_is_carried_cm-1": {"50%": 88, "90%": 372}, "percent_of_heat_by_frequency_cm-1": {"0 to 50": 24, "50 to 100": 30, "100 to 150": 8, "150 to 200": 5, "200 to 250": 6, "250 to 300": 8, "300 to 350": 7, "350 to 400": 4, "400 to 450": 2, "450 to 500": 4, "over 500": 2}, "percent_of_heat_by_branch": {"1": 19, "2": 25, "3": 12, "4": 2, "5": 2, "6": 2, "7 to 30": 38}, "modes_that_carry_the_most_heat": [{"branch": 1, "at": "q = (1/9, 0, 0)", "equivalent_wavevectors": 6, "frequency_cm-1": 27, "speed_km_per_s": 3.5, "lifetime_ps": 8.7, "percent_of_heat": 2.7}, {"branch": 2, "at": "q = (1/9, 0, 0)", "equivalent_wavevectors": 6, "frequency_cm-1": 30, "speed_km_per_s": 3.7, "lifetime_ps": 7.8, "percent_of_heat": 2.6}, {"branch": 3, "at": "q = (1/9, 0, 0)", "equivalent_wavevectors": 6, "frequency_cm-1": 50, "speed_km_per_s": 5.9, "lifetime_ps": 3.0, "percent_of_heat": 2.5}, {"branch": 2, "at": "q = (0, 1/9, 1/5)", "equivalent_wavevectors": 6, "frequency_cm-1": 35, "speed_km_per_s": 3.6, "lifetime_ps": 10, "percent_of_heat": 2.5}, {"branch": 3, "at": "q = (1/9, 0, 1/5)", "equivalent_wavevectors": 6, "frequency_cm-1": 61, "speed_km_per_s": 6.1, "lifetime_ps": 3.4, "percent_of_heat": 2.5}, {"branch": 3, "at": "q = (0, 0, 1/5)", "equivalent_wavevectors": 2, "frequency_cm-1": 34, "speed_km_per_s": 6.6, "lifetime_ps": 8.0, "percent_of_heat": 1.7}, {"branch": 2, "at": "q = (1/9, 0, 1/5)", "equivalent_wavevectors": 6, "frequency_cm-1": 35, "speed_km_per_s": 3.5, "lifetime_ps": 7.2, "percent_of_heat": 1.7}, {"branch": 1, "at": "q = (0, 1/9, 1/5)", "equivalent_wavevectors": 6, "frequency_cm-1": 34, "speed_km_per_s": 3.4, "lifetime_ps": 7.2, "percent_of_heat": 1.6}], "heat_capacity_weighted_anharmonic_linewidth_percent_of_frequency": 6.1, "cubic_forces_at_classical_thermal_displacements_percent_of_harmonic": 20, "four_phonon_percent_of_heat_carrying_phonons_scattering": 23, "tunnelling_percent_of_conductivity": 27}, "ground_state": {"method": "r²SCAN+U", "program": "dft", "energy_above_hull_meV_per_atom": 0, "magnetic_order": "ferromagnetic"}, "notes_on_the_results": {"notes": ["The conductivity would be 26% higher without four-phonon scattering, and 1% lower in the relaxation-time approximation.", "Our own correction for the longest sound waves, which phono3py's mesh samples poorly, gives 6% of the conductivity.", "The grains' walls are taken to scatter every phonon. The conductivity in grains includes 0.57 W/(m K) of tunnelling, which was calculated again with the walls' scattering added to the modes' widths. The values by axis within one grain include tunnelling.", "Tunnelling isn't calculated again for the mean values without four-phonon scattering and with one isotope of each element, but is held at 0.57 W/(m K).", "By the fitted force constants, the lowest optical mode at Γ is 67 cm⁻¹, with 83% of its kinetic energy on O and 17% on La; and the lowest mode of the waves that double the cell, at q = (0, 1/2, 1), is 72 cm⁻¹, with 75% of its kinetic energy on La and 25% on O. A mode can be low because its atoms are heavy, so these shares needn't show which atom is held most loosely.", "At 600 K its phonons are strongly damped. Heat then also shifts their frequencies, which is left out, and can change the value by a third or more.", "A separate calculation of its harmonic spectrum, by frozen waves, found no imaginary mode at its own wavevectors."]}, "run_times": {"this_property": ["Drawing of randomly displaced supercells: 2 s on 4 vCPUs (Intel Xeon).", "r²SCAN+U single point, 146 runs (spin-polarised): from 16 s (40 atoms, 12 k-points) to 78 s (50 atoms, 25 k-points) on 16 vCPUs (AMD EPYC), summing to 79 min.", "PBEsol+U single point, 2 runs (10 atoms, spin-polarised): 10 s (98 k-points) and 20 s (7×7×7 k-mesh) on 4 vCPUs (AMD EPYC).", "PBEsol+U relaxation (10 atoms, 98 k-points, spin-polarised, 5 steps): 13 s on 4 vCPUs (AMD EPYC).", "PBEsol+U single point with band energies (10 atoms, 7×7×7 k-mesh, bands at 91 k-points, spin-polarised): 8 s on 16 vCPUs (AMD EPYC).", "PBEsol+U single point with band energies (10 atoms, 7×7×7 k-mesh, bands at 10 k-points, spin-polarised): 15 s on 4 vCPUs (AMD EPYC).", "PBEsol+U DFPT permittivity and Born charges with their ground state (10 atoms, 6×6×6 k-mesh, further k-points of its own for the field's response, spin-polarised): 35 s on 16 vCPUs (AMD EPYC).", "phono3py and FourPhonon, phonon Boltzmann transport with three-phonon scattering and randomly sampled four-phonon processes, after a fit of force constants to given forces (10 atoms, 1,215 three-phonon q-points): 3.8 min on 16 vCPUs (AMD EPYC).", "Together these used 22 vCPU-hours."]}}